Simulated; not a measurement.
{"formula": "C8H16Cl2O4Pu", "space_group": "P-1", "property": "band gap", "method": {"name": "HSE06, without phonons or spin–orbit coupling", "program": "dft", "known_error": "We have no test on such magnets, and in our tests on four magnetic dioxides of actinides HSE06 missed the measured gap by 0.3 eV on average."}, "notes": ["The least direct gap is taken within one spin.", "Spin–orbit coupling, which is left out, splits a partly filled f shell, and may change this gap markedly.", "Coordinates of k are in the reciprocal axes of the conventional cell.", "The remaining notes are on the crystal's structure and ground state.", "A partly filled 5f shell has several states in r²SCAN, and a calculation can end in one that is up to 0.1 eV per atom above the lowest, with another gap and another ranking of the magnetic orders.", "r²SCAN puts the filled 5f levels of plutonium too high and the empty ones too low, so the real gap may be much wider than r²SCAN's.", "r²SCAN+rVV10 can choose the wrong magnetic order, or give one to a crystal that really has none."], "caution": "The crystal's structure or ground state is in some doubt; see the notes after the results.", "structure": {"cell": {"a": 6.943, "b": 9.521, "c": 10.142, "alpha": 77.58, "beta": 79.01, "gamma": 80.23}, "sites": [["Pu", "2i", 0.1128, 0.3634, 0.1929], ["H", "2i", 0.0484, 0.1511, 0.6621], ["H", "2i", 0.0442, 0.1782, 0.8307], ["H", "2i", 0.098, 0.0446, 0.0684], ["H", "2i", 0.0693, 0.6109, 0.4185], ["H", "2i", 0.2159, 0.9878, 0.2165], ["H", "2i", 0.259, 0.4765, 0.4802], ["H", "2i", 0.2514, 0.8902, 0.6022], ["H", "2i", 0.2736, 0.7953, 0.3948], ["H", "2i", 0.3127, 0.9721, 0.8643], ["H", "2i", 0.3244, 0.7724, 0.7526], ["H", "2i", 0.3439, 0.3105, 0.7345], ["H", "2i", 0.3864, 0.0577, 0.6923], ["H", "2i", 0.4297, 0.5487, 0.7253], ["H", "2i", 0.4403, 0.6637, 0.4798], ["H", "2i", 0.4586, 0.7753, 0.1768], ["H", "2i", 0.4919, 0.4581, 0.8882], ["C", "2i", 0.0735, 0.0154, 0.1802], ["C", "2i", 0.0671, 0.0969, 0.7661], ["C", "2i", 0.2273, 0.5725, 0.4022], ["C", "2i", 0.2348, 0.8726, 0.7136], ["C", "2i", 0.27, 1.0039, 0.7625], ["C", "2i", 0.3603, 0.6886, 0.3931], ["C", "2i", 0.4805, 0.5434, 0.2207], ["C", "2i", 0.4968, 0.3147, 0.7433], ["O", "2i", 0.0271, 0.8562, 0.7675], ["O", "2i", 0.0943, 0.5675, 0.7025], ["O", "2i", 0.2746, 0.5282, 0.2706], ["O", "2i", 0.3194, 0.2927, 0.0891], ["Cl", "2i", 0.1199, 0.6297, 0.0072], ["Cl", "2i", 0.2634, 0.2037, 0.4089]], "relaxed_in": "r²SCAN+rVV10", "starting_structure": "a measured one from the Crystallography Open Database"}, "values": {"band_gap_eV": 2.73, "gap_type": "indirect, but nearly direct", "valence_top_at": "zone-boundary point k = (0.5, 0, 0)", "conduction_bottom_at": "zone-boundary point k = (0.5, 0.5, 0)", "least_direct_gap_eV": 2.74, "least_direct_gap_at": "zone-boundary point k = (0.5, 0.5, 0)", "band_gap_with_spin_orbit_eV": null}, "ground_state": {"method": "r²SCAN+rVV10", "program": "dft", "energy_above_hull_meV_per_atom": 180, "band_gap_eV": 1.48, "band_gap_with_spin_orbit_eV": 1.41, "magnetic_order": "ferromagnetic", "kind_of_order_is_decided_in_this_method": false}, "notes_on_the_results": {"notes": ["Both edges belong to the majority spin.", "HSE06 with spin–orbit coupling isn't set up here for magnets. The change that the coupling makes in r²SCAN+rVV10 would leave a gap of 2.66 eV, but what it does to this partly filled shell there needn't hold in HSE06.", "The remaining notes are on the crystal's structure and ground state.", "Its volume ends 5% smaller than in the measured structure from which it began. The calculation leaves out thermal and zero-point expansion.", "The ground state's moments on plutonium are the spins alone, without the orbital moments that spin–orbit coupling brings. The real moments on plutonium, and their order, may be quite different, or they may vanish.", "The magnetic order is undecided, since the lowest states are too close to rank with confidence."]}, "run_times": {"this_property": ["HSE06 single point with band energies, 2 runs (62 atoms, 12 k-points, bands at 6 k-points, spin-polarised): 22 to 31 min each on 32 vCPUs (Intel Xeon).", "PBEsol+U single point, 3 runs (62 atoms, 6 k-points, spin-polarised): 10 to 71 s each on 16 vCPUs, summing to 93 s.", "PBEsol+U search for the lowest filling of the orbitals (62 atoms, 6 k-points, spin-polarised, light settings): 65 s on 16 vCPUs (AMD EPYC).", "Together these used 29 vCPU-hours."]}}